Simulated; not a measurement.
{"formula": "CaLaRu2Si4", "space_group": "Pm", "property": "Mössbauer parameters", "of": {"nucleus": "99Ru"}, "method": {"name": "r²SCAN", "program": "dft", "known_error": "In our tests its isomer shifts missed 11 measured ones by 0.06 mm/s on average, of a range of 1.9."}, "notes": ["The parameters are for atoms at rest. Velocities are for the γ ray of 89.4 keV. The coupling is eQVzz, for the excited level's tabulated quadrupole moment Q of +231 mb (Stone, IAEA, INDC(NDS)-0833, 2021). A site's number counts its element's sites in the structure's order.", "The isomer shift is against Ru metal, from the density at the nucleus by a straight line that is fitted to the measured shifts of 11 sites. Four of those are complex ions, which we calculated in salts of our own choice. We haven't compared this nucleus's calculated couplings with measured ones.", "Where the asymmetry is near 1, the signs and Vzz's axis say little."], "values": {"sites": {"Ru1": {"isomer_shift_mm_per_s": -0.27, "quadrupole_coupling_mm_per_s": 0.31, "Vzz_1e21_V_per_m2": 3.94, "asymmetry": 0.53, "Vzz_axis": "along b"}, "Ru2": {"isomer_shift_mm_per_s": -0.26, "quadrupole_coupling_mm_per_s": 0.32, "Vzz_1e21_V_per_m2": 4.19, "asymmetry": 0.86, "Vzz_axis": "along b"}}, "mean_isomer_shift_mm_per_s": -0.26}, "structure": {"cell": {"a": 4.532, "b": 4.041, "c": 8.321, "beta": 102.53}, "sites": [["Ca", "1a", 0, 0, 0], ["La", "1b", 0.1692, 0.5, 0.3981], ["Ru", "1a", 0.7042, 0, 0.5903], ["Ru", "1b", 0.4647, 0.5, 0.8148], ["Si", "1a", 0.253, 0, 0.6974], ["Si", "1a", 0.6202, 0, 0.2908], ["Si", "1b", 0.5507, 0.5, 0.1084], ["Si", "1b", 0.9153, 0.5, 0.7118]], "relaxed_in": "r²SCAN", "starting_structure": "a calculated one from the Open Quantum Materials Database"}, "ground_state": {"method": "r²SCAN", "program": "dft", "energy_above_hull_meV_per_atom": 4, "magnetic_order": "none"}, "notes_on_the_results": {"notes": ["By Löwdin's projections, Ru1's d orbitals hold 7.56 electrons, and dxy + dx²−y² − (dxz + dyz)/2 − dz² is −0.06, with z along the axis of Vzz; Ru2's d orbitals hold 7.59 electrons, and dxy + dx²−y² − (dxz + dyz)/2 − dz² is −0.06, with z along the axis of Vzz. These counts move charge from anions to cations, so they compare only between sites with like neighbours, and to about 0.03 electron. A positive imbalance makes Vzz more positive, but uneven p orbitals, which aren't counted, often outweigh it."]}, "run_times": {"this_property": ["r²SCAN single point with electric field gradients, 2 runs (8 atoms): 21 s (1,260 k-points) and 37 s (2,640 k-points) on 16 vCPUs (AMD EPYC).", "r²SCAN single point (8 atoms, 600 k-points): 15 s on 16 vCPUs (AMD EPYC).", "Together these used 19 vCPU-minutes."]}}